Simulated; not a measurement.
{"material": "amorphous La₀.₆Ga₀.₄O₁.₅ on Si", "family": "amorphous insulators on silicon, germanium and other cubic channels", "design": {"channel": "Si", "host": "La", "guest": "Ga", "share": 0.4, "nitrogen": 0}, "what": "one periodic stack of amorphous La₀.₆Ga₀.₄O₁.₅ and Si(001), with two interfaces", "formula": "Ga18La26O82Si88", "method": "A stack is periodic, with two abrupt interfaces on Si(001), and has no native oxide, interlayer, hydrogen or fixed charge. The insulator has just enough extra anions to take the electrons of the faces' cut bonds. The insulator was melted and quenched between the faces by the learned potential PET-MAD, with every mass set to 25 u, under restraints that keep the channel whole, its back bonds free of anions, the anions apart and the film unpolarised. Then r²SCAN relaxed it for up to about eight steps at one k-point, with the channel's inner planes held, and lined up the two sides by the potentials at their atoms. The insulator's edges are medians over 6 cells of the glass alone, which PET-MAD quenched and r²SCAN relaxed. They are from PBE0 with 1/ε∞ of exact exchange, in one snapshot of PET-MAD's zero-point and 300 K vibrations. The channel's edges are HSE06's at r²SCAN's lattice, with the valence edge raised as spin–orbit coupling raises r²SCAN's. The code is our DFT code, but for the channel's lattice and spin–orbit shift and the glass's ε∞, which are VASP's.", "check_against_measurements": {"summary": "This method failed its check, against internal photoemission from one group on 12 channels and photoemission from seven groups on silicon. Between channels, a change in the insulator's conduction edge over the channel's valence edge was 0.68 eV off (root mean square), where 0.5 was allowed and predicting no change gives 0.70. A change of insulator was 0.69 eV off for electrons, against 0.64, and 0.87 for holes, against 0.92. Without silica, both were about twice as far off as predicting no change. Against internal photoemission, the conduction edges of insulators other than silica lay 0.5 eV too low on silicon, on average, and 0.5 eV too high on germanium. Barriers for holes were 0.7 eV too high on average, and Al₂O₃'s and HfO₂'s on silicon 0.9 to 2.3 eV too high. Nine of the alloy channels weren't compared, SiGe among them. The channel's gap, which the barrier for electrons subtracts, is unchecked, as are the density, the permittivity and the bonds.", "properties": {}}, "caveats": ["The potential feels no long-range field, and it sets where the ions near the interface end up, and so the interface's dipole. Melting eight pairs again in r²SCAN moved their mean barriers by up to 0.7 eV, and the standard errors leave that out.", "A stack has a gap if r²SCAN gives it over 0.3 eV at its one k-point. The others are averaged in, and the mean is unsound if they are the majority.", "By our own rule, a cell is partly crystallised if its cations' strongest Bragg peak is over half a perfect crystal's. Glassy ones have 0.15 to 0.4 of it, and some lie between.", "The hybrid's gaps of these glasses can miss those of real films by about 2 eV either way. Silica's is 9.9 eV against a measured 8.9 (Afanas'ev and Stesmans, 2000)."], "against_photoemission": "This very pair wasn't compared. In the check's AlLaO₃ on Si, the insulator's conduction edge over the channel's valence edge is within 0.1 eV of one group's measured value, and the barrier for holes is 0.36 eV above what follows from that group's gap of the insulator. In the check's LaLuO₃ on Si, the insulator's conduction edge over the channel's valence edge is 0.12 eV below one group's measured value, and the barrier for holes is 0.21 eV above what follows from that group's gap of the insulator. In the check's LaScO₃ on Si, the insulator's conduction edge over the channel's valence edge is 0.18 eV below one group's measured value, and the barrier for holes is within 0.1 eV of what follows from that group's gap of the insulator. This design may miss by another amount.", "this_stack": {"electron_barrier_ev": 1.356, "hole_barrier_ev": 2.886, "r2scan_gap_at_one_k_point_ev": 1.212}, "mean_of_all_stacks": {"electron_barrier_ev": 1.257, "hole_barrier_ev": 2.986, "percent_with_a_gap": 100.0}, "partly_crystallised": false, "strongest_bragg_peak_of_the_cations": 0.216, "mean_atom_of_the_channel_faces": {"bonds_to_insulator_anions": 2.0, "bonds_to_insulator_cations": 0.0, "bonds_along_the_face": 0.0, "share_with_under_four_bonds": 0.0}, "largest_force_left_ev_angstrom": 0.089, "quench_ps": 14.4, "structure_from_learned_potential": {"lattice_angstrom": [[10.88, 0.0, 0.0], [0.0, 10.88, 0.0], [0.0, 0.0, 32.066]], "sites_fractional": [["Si", 0.9843, 0.9942, 0.4223], ["Si", 0.2708, 0.2667, 0.4245], ["Si", 0.9715, 0.4746, 0.4276], ["Si", 0.2774, 0.7649, 0.4236], ["Si", 0.4767, 0.9808, 0.4254], ["Si", 0.7691, 0.2598, 0.4235], ["Si", 0.492, 0.4692, 0.4199], ["Si", 0.7703, 0.7861, 0.4264], ["Si", 0.1224, 0.3762, 0.3848], ["Si", 0.3704, 0.1205, 0.3823], ["Si", 0.1287, 0.8745, 0.3841], ["Si", 0.3804, 0.6204, 0.3824], ["Si", 0.6283, 0.3626, 0.3785], ["Si", 0.8785, 0.128, 0.379], ["Si", 0.6258, 0.8824, 0.3827], ["Si", 0.8731, 0.6287, 0.3864], ["Si", 0.0052, 0.253, 0.339], ["Si", 0.2464, 0.9991, 0.3394], ["Si", 0.0005, 0.7482, 0.3415], ["Si", 0.2483, 0.4998, 0.3405], ["Si", 0.4969, 0.2429, 0.3385], ["Si", 0.7495, 0.0027, 0.3387], ["Si", 0.5034, 0.7506, 0.3403], ["Si", 0.7506, 0.5031, 0.3405], ["Si", 0.125, 0.125, 0.2969], ["Si", 0.375, 0.375, 0.2969], ["Si", 0.125, 0.625, 0.2969], ["Si", 0.375, 0.875, 0.2969], ["Si", 0.625, 0.125, 0.2969], ["Si", 0.875, 0.375, 0.2969], ["Si", 0.625, 0.625, 0.2969], ["Si", 0.875, 0.875, 0.2969], ["Si", 0.0, 0.0, 0.2545], ["Si", 0.25, 0.25, 0.2545], ["Si", 0.0, 0.5, 0.2545], ["Si", 0.25, 0.75, 0.2545], ["Si", 0.5, 0.0, 0.2545], ["Si", 0.75, 0.25, 0.2545], ["Si", 0.5, 0.5, 0.2545], ["Si", 0.75, 0.75, 0.2545], ["Si", 0.125, 0.375, 0.2121], ["Si", 0.375, 0.125, 0.2121], ["Si", 0.125, 0.875, 0.2121], ["Si", 0.375, 0.625, 0.2121], ["Si", 0.625, 0.375, 0.2121], ["Si", 0.875, 0.125, 0.2121], ["Si", 0.625, 0.875, 0.2121], ["Si", 0.875, 0.625, 0.2121], ["Si", 0.0, 0.25, 0.1696], ["Si", 0.25, 0.0, 0.1696], ["Si", 0.0, 0.75, 0.1696], ["Si", 0.25, 0.5, 0.1696], ["Si", 0.5, 0.25, 0.1696], ["Si", 0.75, 0.0, 0.1696], ["Si", 0.5, 0.75, 0.1696], ["Si", 0.75, 0.5, 0.1696], ["Si", 0.125, 0.125, 0.1272], ["Si", 0.375, 0.375, 0.1272], ["Si", 0.125, 0.625, 0.1272], ["Si", 0.375, 0.875, 0.1272], ["Si", 0.625, 0.125, 0.1272], ["Si", 0.875, 0.375, 0.1272], ["Si", 0.625, 0.625, 0.1272], ["Si", 0.875, 0.875, 0.1272], ["Si", 0.0009, 0.999, 0.0838], ["Si", 0.2512, 0.2474, 0.0835], ["Si", 0.0014, 0.4977, 0.0848], ["Si", 0.2529, 0.7487, 0.0865], ["Si", 0.5018, 0.9962, 0.0846], ["Si", 0.7525, 0.2474, 0.0836], ["Si", 0.5028, 0.4978, 0.084], ["Si", 0.7509, 0.7486, 0.0834], ["Si", 0.1234, 0.3704, 0.0414], ["Si", 0.3743, 0.1168, 0.0415], ["Si", 0.1302, 0.8711, 0.0439], ["Si", 0.3792, 0.6287, 0.0437], ["Si", 0.6268, 0.373, 0.0401], ["Si", 0.8762, 0.1195, 0.0397], ["Si", 0.6227, 0.8687, 0.0405], ["Si", 0.8817, 0.626, 0.0416], ["Si", 0.9808, 0.2658, 0.9971], ["Si", 0.2692, 0.9702, 0.9996], ["Si", 0.0296, 0.732, 0.0001], ["Si", 0.2357, 0.5191, 0.005], ["Si", 0.5206, 0.2169, 0.0006], ["Si", 0.7319, 0.0059, 0.9982], ["Si", 0.4804, 0.7646, 0.9961], ["Si", 0.7779, 0.4833, 0.9996], ["Ga", 0.1975, 0.1816, 0.8455], ["Ga", 0.0027, 0.875, 0.7253], ["O", 0.1818, 0.1664, 0.6373], ["O", 0.5082, 0.0369, 0.471], ["O", 0.4579, 0.5406, 0.7153], ["O", 0.0064, 0.9123, 0.7821], ["O", 0.1557, 0.0353, 0.8708], ["O", 0.6237, 0.9858, 0.5466], ["O", 0.5271, 0.7038, 0.9531], ["O", 0.6688, 0.3619, 0.5405], ["La", 0.3363, 0.8726, 0.6594], ["La", 0.6018, 0.1239, 0.9046], ["O", 0.982, 0.8818, 0.5227], ["La", 0.9709, 0.0191, 0.9213], ["O", 0.6828, 0.2633, 0.6284], ["O", 0.3956, 0.4395, 0.5234], ["La", 0.7159, 0.2634, 0.8011], ["O", 0.009, 0.2207, 0.9503], ["O", 0.9267, 0.2356, 0.6613], ["O", 0.6102, 0.0809, 0.8284], ["O", 0.2375, 0.2229, 0.4722], ["Ga", 0.8405, 0.5691, 0.6088], ["O", 0.1242, 0.1844, 0.7901], ["O", 0.1739, 0.3405, 0.864], ["O", 0.1355, 0.1342, 0.5552], ["O", 0.8609, 0.3741, 0.4362], ["O", 0.5596, 0.4041, 0.7892], ["La", 0.5744, 0.0779, 0.6087], ["O", 0.2659, 0.4108, 0.7715], ["O", 0.4678, 0.4981, 0.6147], ["O", 0.0218, 0.5133, 0.4726], ["Ga", 0.2738, 0.1346, 0.5896], ["O", 0.8216, 0.1387, 0.8879], ["O", 0.6251, 0.8714, 0.7595], ["O", 0.5186, 0.7922, 0.6337], ["O", 0.9327, 0.8567, 0.8679], ["O", 0.395, 0.9018, 0.8138], ["Ga", 0.3765, 0.4043, 0.5795], ["O", 0.4393, 0.9743, 0.8992], ["O", 0.8713, 0.3699, 0.8291], ["La", 0.6912, 0.5785, 0.5138], ["La", 0.9871, 0.0609, 0.6236], ["O", 0.2545, 0.6768, 0.647], ["O", 0.3011, 0.4726, 0.9626], ["O", 0.4126, 0.234, 0.5769], ["O", 0.2438, 0.9514, 0.5027], ["La", 0.0755, 0.3791, 0.6349], ["O", 0.8719, 0.8985, 0.4377], ["O", 0.7121, 0.7526, 0.4713], ["Ga", 0.7757, 0.2957, 0.5792], ["O", 0.8756, 0.3734, 0.9871], ["O", 0.377, 0.7982, 0.7238], ["O", 0.4822, 0.6591, 0.7962], ["La", 0.1939, 0.5128, 0.5141], ["O", 0.4758, 0.2586, 0.9548], ["O", 0.7079, 0.5525, 0.7308], ["La", 0.7715, 0.923, 0.8157], ["O", 0.5148, 0.0107, 0.6769], ["La", 0.1857, 0.5729, 0.9079], ["Ga", 0.4462, 0.0645, 0.8118], ["Ga", 0.1378, 0.8227, 0.5049], ["O", 0.37, 0.9894, 0.5902], ["O", 0.3836, 0.3673, 0.4355], ["Ga", 0.544, 0.6491, 0.6053], ["O", 0.6404, 0.3379, 0.8906], ["O", 0.0201, 0.0676, 0.4656], ["O", 0.8583, 0.7977, 0.7129], ["Ga", 0.5146, 0.1442, 0.7124], ["O", 0.0266, 0.8384, 0.616], ["O", 0.8502, 0.6699, 0.5629], ["La", 0.9128, 0.5909, 0.7222], ["La", 0.5214, 0.4679, 0.9406], ["O", 0.7387, 0.5303, 0.9531], ["O", 0.5458, 0.6893, 0.5494], ["O", 0.6798, 0.7893, 0.8646], ["O", 0.3917, 0.8571, 0.4381], ["O", 0.9715, 0.5912, 0.6455], ["La", 0.1079, 0.7885, 0.8312], ["Ga", 0.0063, 0.0823, 0.7683], ["O", 0.2079, 0.4256, 0.5809], ["La", 0.4707, 0.7638, 0.8741], ["Ga", 0.4686, 0.8151, 0.771], ["La", 0.3859, 0.4179, 0.8315], ["O", 0.2416, 0.7922, 0.8929], ["O", 0.6304, 0.1168, 0.9866], ["Ga", 0.0928, 0.7118, 0.6478], ["O", 0.2169, 0.7134, 0.4673], ["O", 0.9825, 0.7944, 0.9575], ["Ga", 0.7733, 0.1815, 0.6732], ["O", 0.7724, 0.9543, 0.9529], ["O", 0.3675, 0.1878, 0.8408], ["La", 0.8577, 0.3553, 0.9011], ["O", 0.0438, 0.0358, 0.7116], ["O", 0.1199, 0.4387, 0.7023], ["O", 0.1335, 0.701, 0.5461], ["O", 0.2054, 0.5904, 0.8366], ["La", 0.5793, 0.4228, 0.6746], ["O", 0.7202, 0.1931, 0.4655], ["O", 0.6703, 0.2208, 0.7167], ["O", 0.4168, 0.1207, 0.7575], ["La", 0.4547, 0.8836, 0.525], ["La", 0.0637, 0.4439, 0.8116], ["La", 0.245, 0.2519, 0.7264], ["Ga", 0.9845, 0.7672, 0.5653], ["La", 0.2631, 0.599, 0.7274], ["O", 0.8469, 0.1078, 0.7799], ["La", 0.6661, 0.8445, 0.6894], ["O", 0.4165, 0.5509, 0.8876], ["O", 0.9707, 0.5604, 0.8905], ["O", 0.131, 0.622, 0.9866], ["La", 0.5163, 0.2785, 0.4997], ["La", 0.8253, 0.7164, 0.9119], ["O", 0.7682, 0.0208, 0.6532], ["Ga", 0.1557, 0.0975, 0.5003], ["O", 0.0174, 0.6335, 0.7795], ["O", 0.2034, 0.0088, 0.9558], ["O", 0.57, 0.4895, 0.4624], ["O", 0.8427, 0.142, 0.5678], ["Ga", 0.2744, 0.9578, 0.9056], ["O", 0.6916, 0.5945, 0.6326], ["O", 0.4258, 0.2671, 0.6856], ["O", 0.8886, 0.4156, 0.5911], ["Ga", 0.5647, 0.5508, 0.7615], ["O", 0.3748, 0.8693, 0.9857], ["O", 0.1027, 0.7562, 0.704], ["La", 0.8015, 0.0231, 0.5085]]}, "structure_after_r2scan": {"lattice_angstrom": [[10.88, 0.0, 0.0], [0.0, 10.88, 0.0], [0.0, 0.0, 32.066]], "sites_fractional": [["Si", 0.9775, 0.9993, 0.4227], ["Si", 0.2701, 0.272, 0.4236], ["Si", 0.9745, 0.4761, 0.4262], ["Si", 0.2724, 0.7766, 0.4237], ["Si", 0.4747, 0.9881, 0.425], ["Si", 0.7667, 0.2687, 0.423], ["Si", 0.4902, 0.4745, 0.4181], ["Si", 0.7678, 0.7879, 0.4273], ["Si", 0.1211, 0.3772, 0.3833], ["Si", 0.3696, 0.1254, 0.3815], ["Si", 0.1244, 0.8815, 0.3838], ["Si", 0.3754, 0.6272, 0.3832], ["Si", 0.627, 0.3685, 0.3773], ["Si", 0.8726, 0.1312, 0.379], ["Si", 0.6241, 0.8841, 0.3834], ["Si", 0.8734, 0.6322, 0.3869], ["Si", 0.0036, 0.2517, 0.3386], ["Si", 0.247, 0.0011, 0.3389], ["Si", 0.0003, 0.7496, 0.3413], ["Si", 0.249, 0.5012, 0.3403], ["Si", 0.4983, 0.2449, 0.3379], ["Si", 0.7481, 0.0019, 0.3387], ["Si", 0.5028, 0.7522, 0.3404], ["Si", 0.7533, 0.5058, 0.3401], ["Si", 0.125, 0.125, 0.2969], ["Si", 0.375, 0.375, 0.2969], ["Si", 0.125, 0.625, 0.2969], ["Si", 0.375, 0.875, 0.2969], ["Si", 0.625, 0.125, 0.2969], ["Si", 0.875, 0.375, 0.2969], ["Si", 0.625, 0.625, 0.2969], ["Si", 0.875, 0.875, 0.2969], ["Si", 0.0, 0.0, 0.2545], ["Si", 0.25, 0.25, 0.2545], ["Si", 0.0, 0.5, 0.2545], ["Si", 0.25, 0.75, 0.2545], ["Si", 0.5, 0.0, 0.2545], ["Si", 0.75, 0.25, 0.2545], ["Si", 0.5, 0.5, 0.2545], ["Si", 0.75, 0.75, 0.2545], ["Si", 0.125, 0.375, 0.2121], ["Si", 0.375, 0.125, 0.2121], ["Si", 0.125, 0.875, 0.2121], ["Si", 0.375, 0.625, 0.2121], ["Si", 0.625, 0.375, 0.2121], ["Si", 0.875, 0.125, 0.2121], ["Si", 0.625, 0.875, 0.2121], ["Si", 0.875, 0.625, 0.2121], ["Si", 0.0, 0.25, 0.1696], ["Si", 0.25, 0.0, 0.1696], ["Si", 0.0, 0.75, 0.1696], ["Si", 0.25, 0.5, 0.1696], ["Si", 0.5, 0.25, 0.1696], ["Si", 0.75, 0.0, 0.1696], ["Si", 0.5, 0.75, 0.1696], ["Si", 0.75, 0.5, 0.1696], ["Si", 0.125, 0.125, 0.1272], ["Si", 0.375, 0.375, 0.1272], ["Si", 0.125, 0.625, 0.1272], ["Si", 0.375, 0.875, 0.1272], ["Si", 0.625, 0.125, 0.1272], ["Si", 0.875, 0.375, 0.1272], ["Si", 0.625, 0.625, 0.1272], ["Si", 0.875, 0.875, 0.1272], ["Si", 0.0001, 0.0003, 0.0846], ["Si", 0.2503, 0.2482, 0.0837], ["Si", 0.0014, 0.4974, 0.0845], ["Si", 0.252, 0.7494, 0.0865], ["Si", 0.5013, 0.9965, 0.0848], ["Si", 0.7511, 0.2494, 0.0842], ["Si", 0.5018, 0.4988, 0.0845], ["Si", 0.7498, 0.7492, 0.0838], ["Si", 0.123, 0.3693, 0.0404], ["Si", 0.3747, 0.1192, 0.0421], ["Si", 0.1279, 0.8738, 0.0444], ["Si", 0.3782, 0.6279, 0.0439], ["Si", 0.6262, 0.376, 0.0408], ["Si", 0.8748, 0.1214, 0.0413], ["Si", 0.6212, 0.8684, 0.0408], ["Si", 0.8791, 0.6271, 0.0419], ["Si", 0.975, 0.2662, 0.9978], ["Si", 0.2689, 0.9729, 0.0009], ["Si", 0.0276, 0.7332, 0.0014], ["Si", 0.2354, 0.5193, 0.0046], ["Si", 0.5216, 0.2208, 0.0017], ["Si", 0.7318, 0.0087, 0.0004], ["Si", 0.4772, 0.7652, 0.9966], ["Si", 0.7748, 0.4859, 0.9996], ["Ga", 0.1821, 0.2013, 0.8436], ["Ga", 0.9952, 0.8931, 0.7232], ["O", 0.1711, 0.1875, 0.6376], ["O", 0.5037, 0.049, 0.4701], ["O", 0.4419, 0.5578, 0.7223], ["O", 0.9971, 0.9304, 0.7802], ["O", 0.1546, 0.0522, 0.8711], ["O", 0.6089, 0.0267, 0.5471], ["O", 0.5227, 0.7067, 0.9529], ["O", 0.6563, 0.3695, 0.5412], ["La", 0.3237, 0.8969, 0.6625], ["La", 0.6088, 0.125, 0.9062], ["O", 0.9678, 0.9011, 0.5206], ["La", 0.9722, 0.0154, 0.9213], ["O", 0.6715, 0.292, 0.6304], ["O", 0.4099, 0.4682, 0.5235], ["La", 0.6985, 0.2802, 0.8034], ["O", 0.9977, 0.2181, 0.9506], ["O", 0.9161, 0.2679, 0.6639], ["O", 0.5958, 0.0978, 0.8303], ["O", 0.2425, 0.2291, 0.4719], ["Ga", 0.8271, 0.5932, 0.608], ["O", 0.1135, 0.1947, 0.7886], ["O", 0.1507, 0.3582, 0.8621], ["O", 0.1277, 0.1594, 0.5539], ["O", 0.8641, 0.3769, 0.436], ["O", 0.5467, 0.4282, 0.7953], ["La", 0.5608, 0.108, 0.6109], ["O", 0.2319, 0.4377, 0.7712], ["O", 0.4637, 0.5223, 0.6158], ["O", 0.0362, 0.5104, 0.47], ["Ga", 0.2623, 0.1581, 0.5893], ["O", 0.822, 0.1139, 0.8807], ["O", 0.6156, 0.8948, 0.7632], ["O", 0.5119, 0.8153, 0.6407], ["O", 0.9449, 0.8572, 0.8674], ["O", 0.3749, 0.924, 0.8151], ["Ga", 0.3794, 0.428, 0.5785], ["O", 0.4405, 0.9901, 0.9013], ["O", 0.8598, 0.3828, 0.8294], ["La", 0.6527, 0.5913, 0.5167], ["La", 0.9742, 0.0817, 0.6286], ["O", 0.2481, 0.7051, 0.6411], ["O", 0.2969, 0.4818, 0.9606], ["O", 0.4038, 0.2558, 0.5766], ["O", 0.2323, 0.9652, 0.5048], ["La", 0.0667, 0.3998, 0.6279], ["O", 0.8682, 0.9016, 0.4387], ["O", 0.7072, 0.7498, 0.4714], ["Ga", 0.7653, 0.3151, 0.5806], ["O", 0.8734, 0.3765, 0.9872], ["O", 0.3604, 0.8194, 0.7277], ["O", 0.4824, 0.6868, 0.8009], ["La", 0.1996, 0.5352, 0.512], ["O", 0.4782, 0.2642, 0.956], ["O", 0.6969, 0.5633, 0.7343], ["La", 0.776, 0.95, 0.8218], ["O", 0.5009, 0.0397, 0.6791], ["La", 0.1788, 0.6031, 0.9092], ["Ga", 0.4331, 0.0867, 0.8128], ["Ga", 0.1238, 0.8385, 0.5051], ["O", 0.3591, 0.0135, 0.5919], ["O", 0.382, 0.3736, 0.4347], ["Ga", 0.534, 0.6778, 0.6098], ["O", 0.6517, 0.335, 0.8921], ["O", 0.015, 0.0796, 0.4645], ["O", 0.853, 0.813, 0.7101], ["Ga", 0.5009, 0.1738, 0.7142], ["O", 0.0047, 0.8628, 0.612], ["O", 0.8235, 0.6915, 0.5617], ["La", 0.892, 0.6066, 0.7149], ["La", 0.5169, 0.4708, 0.937], ["O", 0.7341, 0.5345, 0.9533], ["O", 0.5248, 0.7229, 0.5542], ["O", 0.6791, 0.8111, 0.8692], ["O", 0.3869, 0.8674, 0.4386], ["O", 0.9677, 0.6156, 0.6413], ["La", 0.1328, 0.8358, 0.8291], ["Ga", 0.99, 0.102, 0.7662], ["O", 0.2106, 0.4463, 0.5779], ["La", 0.4707, 0.7779, 0.8756], ["Ga", 0.459, 0.8376, 0.7731], ["La", 0.36, 0.4385, 0.8286], ["O", 0.242, 0.8159, 0.8949], ["O", 0.6303, 0.1189, 0.9885], ["Ga", 0.0862, 0.7403, 0.6413], ["O", 0.2093, 0.7318, 0.4679], ["O", 0.9867, 0.7901, 0.9568], ["Ga", 0.7627, 0.2132, 0.6754], ["O", 0.7766, 0.96, 0.9552], ["O", 0.3522, 0.2107, 0.8412], ["La", 0.8654, 0.3581, 0.9008], ["O", 0.0243, 0.0588, 0.7097], ["O", 0.13, 0.4515, 0.6923], ["O", 0.11, 0.7142, 0.545], ["O", 0.1858, 0.6289, 0.8381], ["La", 0.563, 0.4494, 0.6776], ["O", 0.7151, 0.2062, 0.4658], ["O", 0.6558, 0.2526, 0.7182], ["O", 0.405, 0.1474, 0.7593], ["La", 0.4408, 0.912, 0.5278], ["La", 0.041, 0.4839, 0.8142], ["La", 0.224, 0.277, 0.7237], ["Ga", 0.9607, 0.7853, 0.5623], ["La", 0.2382, 0.6195, 0.7235], ["O", 0.831, 0.1261, 0.7781], ["La", 0.6576, 0.8806, 0.6933], ["O", 0.4057, 0.5643, 0.8861], ["O", 0.9634, 0.5579, 0.8921], ["O", 0.1293, 0.6235, 0.989], ["La", 0.5114, 0.2844, 0.4988], ["La", 0.825, 0.7194, 0.9119], ["O", 0.7582, 0.051, 0.6568], ["Ga", 0.1481, 0.1132, 0.4999], ["O", 0.0302, 0.6421, 0.7634], ["O", 0.2031, 0.0199, 0.958], ["O", 0.5716, 0.4908, 0.46], ["O", 0.8366, 0.1626, 0.5709], ["Ga", 0.2761, 0.9813, 0.907], ["O", 0.6849, 0.6199, 0.6364], ["O", 0.4108, 0.2936, 0.6868], ["O", 0.8736, 0.4399, 0.5902], ["Ga", 0.5547, 0.5725, 0.7658], ["O", 0.3705, 0.8691, 0.9864], ["O", 0.1091, 0.8043, 0.6952], ["La", 0.7955, 0.0477, 0.5106]]}, "definitions": "The barrier for holes is the channel's valence edge less the insulator's, and that for electrons is the insulator's conduction edge less the channel's. By our own rule, the glass's valence edge passes over one filled level for every 20 anions, which in oxides usually puts it 0.2 to 0.7 eV under the highest, and with nitrogen can put it further. Its conduction edge passes over up to as many empty levels that are spread over fewer than ten atoms.", "run_times": ["r²SCAN and HSE06 on the channel's crystal in our DFT code (8 atoms): 26 s on 16 vCPUs (Intel Xeon).", "melt, quench and vibrations of the glass with PET-MAD, 6 runs (100 atoms): 925 to 2,149 s each on 4 vCPUs (AMD EPYC, Intel Xeon).", "r²SCAN relaxation of the glass in our DFT code, 6 runs (100 atoms): 144 to 600 s each on 16 vCPUs (AMD EPYC).", "levels of the glass in our DFT code, once with HSE06 and twice with dielectric-dependent PBE0, 6 runs (100 atoms): 343 to 1,923 s each on 16 vCPUs (AMD EPYC, Intel Xeon).", "melt and quench of the insulator on the channel with PET-MAD, 10 runs (214 atoms): 985 to 3,556 s each on 16 vCPUs (AMD EPYC).", "r²SCAN relaxation of the stack in our DFT code, 10 runs (214 atoms): 149 to 768 s each on 16 vCPUs (AMD EPYC, Intel Xeon)."]}